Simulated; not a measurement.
{"formula": "TmRh2Ge2", "space_group": "I4/mmm", "property": "plasma frequency and Fermi velocity", "method": {"name": "r²SCAN", "program": "Our DFT code and BoltzTraP2 26.3.1", "known_error": "In our tests on 28 metals, its plasma frequencies missed the measured ones by 13% in the median and were mostly too high, most of all in the magnets Fe and FeSn, at 1.7 and 2.6 times the measured."}, "notes": ["BoltzTraP2 interpolated the bands from 525 irreducible k-points. The sums over the Fermi surface are at 300 K, without spin–orbit coupling. The plasma frequency is Drude's, unscreened. All electrons are taken to have one mean free path λ, which isn't calculated. Correlations that make electrons heavier are left out.", "The remaining notes are on the crystal's structure and ground state.", "Tm is calculated as trivalent, with its 4f electrons held in the core, so their moment and levels are left out. Its PAW file is pslibrary's, regenerated with an added f projector that was set by agreement with VASP."], "structure": {"cell": {"a": 4.087, "c": 10.222}, "sites": [["Tm", "2a", 0, 0, 0], ["Rh", "4d", 0, 0.5, 0.25], ["Ge", "4e", 0, 0, 0.3792]], "relaxed_in": "r²SCAN", "starting_structure": "a calculated one from the Materials Project"}, "values": {"plasma_frequency_eV": 4.16, "rms_fermi_velocity_1e5_m_per_s": 4.84, "resistivity_times_mean_free_path_1e-16_ohm_m2": 16.2, "lowest_plasma_frequency_eV": 3.51, "highest_plasma_frequency_eV": 5.23, "resistivity_times_mean_free_path_along_best_axis_1e-16_ohm_m2": 11.5, "resistivity_times_mean_free_path_along_worst_axis_1e-16_ohm_m2": 20.4}, "ground_state": {"method": "r²SCAN", "program": "our DFT code", "energy_above_hull_meV_per_atom": 9, "magnetic_order_without_4f_moments": "none"}, "notes_on_the_results": {"notes": ["The plasma frequency is 3.51 eV in the ab plane and 5.23 along c, with a root mean square of 4.16. On their own k-mesh, these sums have 0.48 states per eV and atom at the Fermi level.", "The resistivity times λ is 20.4 × 10⁻¹⁶ Ω m² in the ab plane and 11.5 along c, with a harmonic mean of 16.2."]}, "run_times": {"this_property": ["Our DFT code, r²SCAN single point with band energies, 4 runs (5 atoms, 512 k-points): from 14 s (bands at 89 k-points) to 19 s (bands at 264 k-points) on 4 vCPUs (AMD EPYC), summing to 69 s.", "Our DFT code, r²SCAN single point with band energies (5 atoms, 512 k-points, bands at 525 k-points): 11 s on 16 vCPUs (AMD EPYC).", "BoltzTraP2, band interpolation and Boltzmann transport, 3 runs (5 atoms, 3 bands): from 7 s (89 irreducible k-points) to 10 s (525 irreducible k-points) on 4 vCPUs (Intel Xeon), summing to 26 s.", "Together these used 9.3 vCPU-minutes."]}}